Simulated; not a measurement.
{"formula": "Hf2NiAl3", "space_group": "P6_3/mmc", "property": "a calculation that gave no result", "of": {"calculation": "magnetocrystalline anisotropy", "settings": {"functional": "r2SCAN", "self-consistent": false}}, "method": {"name": "magnetocrystalline anisotropy, for the crystal as relaxed in r²SCAN", "program": "dft"}, "caution": "The crystal's structure or ground state is in some doubt; see the notes after the results.", "structure": {"cell": {"a": 5.227, "c": 8.161}, "sites": [["Hf", "4f", "1/3", "2/3", 0.0637], ["Ni", "2a", 0, 0, 0], ["Al", "6h", 0.8333, 0.6666, 0.25]], "relaxed_in": "r²SCAN", "starting_structure": "a calculated one from the Alexandria database"}, "ground_state": {"method": "r²SCAN", "program": "dft", "energy_above_hull_meV_per_atom": 18, "magnetic_order": "ferromagnetic", "kind_of_order_is_decided_in_this_method": false}, "notes_on_the_results": {"notes": ["The anisotropy is not settled, since the spins' response to spin–orbit coupling could not be solved.", "The remaining notes are on the crystal's structure and ground state.", "Another structure of this formula, one from the Materials Project in space group R-3m, lies 7 meV per atom below the crystal.", "The magnetic order is undecided, since the lowest states are too close to rank with confidence. DFT often gives a metal weak moments that the real one lacks, so this one's may not be real."]}, "run_times": {"this_calculation": ["r²SCAN single point with force-theorem magnetic anisotropy, stopped by an error, 2 runs (12 atoms, 245 k-points, spin-polarised): 45 s to 2.7 min each on 16 vCPUs (Intel Xeon)."]}}